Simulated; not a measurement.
{"formula": "LaTa2O6", "space_group": "C2/m", "property": "magnetic ground state among collinear orders", "method": {"name": "r²SCAN", "program": "dft", "known_error": "On oxides and halides that come out as metals without a U in our tests, it told rightly whether a magnet has a net moment or is an antiferromagnet in 25 of 44, and gave moments to 32 of 38 that have no magnetic order. Its competing phases and elements may have used one too. Put on one zero, their energies agreed within 0.13 meV per atom in nine of ten, but about one magnetic run in fifty ended in another state."}, "notes": ["The values leave out spin–orbit coupling."], "structure": {"cell": {"a": 9.59, "b": 4.053, "c": 7.266, "beta": 114.95}, "sites": [["La", "2a", 0, 0, 0], ["Ta", "4i", 0.183, 0, 0.5949], ["O", "4i", 0.0108, 0, 0.6779], ["O", "4i", 0.3072, 0, 0.4074], ["O", "4i", 0.3426, 0, 0.8602]], "relaxed_in": "r²SCAN", "starting_structure": "a calculated one from the Alexandria database"}, "values": {"magnetic_order": "none", "kind_of_order_is_decided_in_this_method": true, "net_moment_μB_per_formula_unit": 0.0}, "ground_state": {"method": "r²SCAN", "program": "dft", "energy_above_hull_meV_per_atom": 87}, "notes_on_the_results": {"notes": ["No lower state came from starting with parallel or opposed spins."]}}